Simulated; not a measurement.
{"formula": "CaLa2SnO", "space_group": "P4/mmm", "property": "Mössbauer parameters", "of": {"nucleus": "119Sn"}, "method": {"name": "r²SCAN+rVV10", "program": "dft", "known_error": "In our tests its isomer shifts missed 27 measured ones by 0.12 mm/s on average, and its splittings were typically a quarter off, and too large for tin(II)."}, "notes": ["The parameters are for atoms at rest. Velocities are for the γ ray of 23.87 keV. The splitting has the sign of eQVzz, for the excited level's tabulated quadrupole moment Q of −132 mb (Stone, IAEA, INDC(NDS)-0833, 2021).", "The hyperfine field rests on the calculated magnetic order, leaves out its orbital and dipolar parts, and isn't given as a value. At Sb in Pd₂MnSb it was 15% too large (Phys. Rev. C 13, OSTI 7362589).", "The isomer shift is against CaSnO₃ or SnO₂, from the density at the nucleus by a straight line that is fitted to the measured shifts of 27 sites. How well it ranks similar crystals hasn't been tested.", "Spin–orbit coupling is left out, which can move the gradients at and beside Sn. In our tests it moved some heavy elements' by next to nothing, and Bi's in Bi₂Se₃ by over half.", "The gradients are those of the magnetic state, whose order, uneven filling of the orbitals or slight distortion can give a site a gradient or an asymmetry that the structure's symmetry forbids."], "caution": "The crystal's structure or ground state is in some doubt; see the notes after the results.", "values": {"sites": {"Sn": {"isomer_shift_mm_per_s": 1.74, "quadrupole_splitting_mm_per_s": 0.47, "Vzz_1e21_V_per_m2": -5.64, "asymmetry": 0, "Vzz_axis": "along c", "contact_hyperfine_field_T": null}}}, "structure": {"cell": {"a": 5.074, "c": 4.787}, "sites": [["Ca", "1a", 0, 0, 0], ["La", "2e", 0, 0.5, 0.5], ["Sn", "1c", 0.5, 0.5, 0], ["O", "1b", 0, 0, 0.5]], "relaxed_in": "r²SCAN+rVV10", "starting_structure": "a calculated one from the Alexandria database"}, "ground_state": {"method": "r²SCAN+rVV10", "program": "dft", "energy_above_hull_meV_per_atom": 66, "magnetic_order": "ferromagnetic", "kind_of_order_is_decided_in_this_method": false}, "notes_on_the_results": {"notes": ["At Sn the calculation gives a contact hyperfine field of −4.8 T, counted as positive along the crystal's net spin moment.", "By Löwdin's projections, Sn's valence shell holds 1.36 s and 3.16 p electrons, of which the p orbital along the axis of Vzz holds 1.04 electrons, and the two across it 1.06 each on average. These counts move charge from anions to cations, so they compare only between sites with like neighbours, and to about 0.03 electron. In our tests an imbalance of under 0.2 electron followed the gradient poorly. In a few test crystals an s electron was worth about +3.6 mm/s of shift, and a p electron −0.4.", "The remaining notes are on the crystal's structure and ground state.", "DFT often gives a metal weak moments that the real one lacks, so this one's may not be real."]}, "run_times": {"this_property": ["r²SCAN+rVV10 single point with electric field gradients, 2 runs (5 atoms, spin-polarised): 25 s (1,458 k-points) and 48 s (3,168 k-points) on 16 vCPUs (AMD EPYC).", "r²SCAN+rVV10 single point (5 atoms, 686 k-points, spin-polarised): 58 s on 4 vCPUs (AMD EPYC).", "Together these used 23 vCPU-minutes."]}}